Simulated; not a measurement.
{"formula": "La2In5Bi5", "space_group": "C2/m", "property": "electric field gradients and quadrupole couplings", "method": {"name": "r²SCAN+rVV10", "program": "dft", "known_error": "In our tests on 74 crystals, 83 quadrupole couplings of various elements lay typically 10% from the measured ones, and within 25% four times in five, though small ones can be far off."}, "notes": ["The gradients are for atoms at rest. Vzz is the tensor's principal value of largest size. A coupling is the size of eQVzz/h, for the isotope's tabulated quadrupole moment Q (Stone, IAEA, INDC(NDS)-0833, 2021, and for Bi arXiv:2503.19488). A site's number counts its element's sites in the structure's order. The gradients are calculated with harder PAW data than usual, which can change the gradients at elements other than Bi by about a tenth.", "Spin–orbit coupling is left out, which can move the gradients at and beside In and Bi. In our tests it moved some heavy elements' by next to nothing, and Bi's in Bi₂Se₃ by over half."], "caution": "Some of these results are doubtful; see the notes after them.", "values": {"sites": {"La": {"Vzz_1e21_V_per_m2": 3.12, "asymmetry": 0.73, "isotope": "139La", "quadrupole_coupling_size_MHz": 15.6, "highest_NQR_line_MHz": 3.14}, "In1": {"Vzz_1e21_V_per_m2": -16.7, "asymmetry": 0.51, "isotope": "115In", "quadrupole_coupling_size_MHz": 311, "highest_NQR_line_MHz": 50.7}, "In2": {"Vzz_1e21_V_per_m2": -10.8, "asymmetry": 0.91, "isotope": "115In", "quadrupole_coupling_size_MHz": 201, "highest_NQR_line_MHz": 31.2}, "In3": {"Vzz_1e21_V_per_m2": 3.91, "asymmetry": 0.19, "isotope": "115In", "quadrupole_coupling_size_MHz": 73.0, "highest_NQR_line_MHz": 12.1}, "Bi1": {"Vzz_1e21_V_per_m2": 80.8, "asymmetry": 0.07, "Vzz_axis": "at 75° to its shortest bond (to La)", "isotope": "209Bi", "quadrupole_coupling_size_MHz": 824, "highest_NQR_line_MHz": 137}, "Bi2": {"Vzz_1e21_V_per_m2": -47.6, "asymmetry": 0.19, "Vzz_axis": "at 55° to its shortest bond (to In)", "isotope": "209Bi", "quadrupole_coupling_size_MHz": 485, "highest_NQR_line_MHz": 80.7}, "Bi3": {"Vzz_1e21_V_per_m2": 43.5, "asymmetry": 0.86, "Vzz_axis": "at 49° to its shortest bond (to In)", "isotope": "209Bi", "quadrupole_coupling_size_MHz": 444, "highest_NQR_line_MHz": 69.3}}}, "structure": {"cell": {"a": 17.535, "b": 4.844, "c": 10.585, "beta": 125.76}, "sites": [["La", "4i", 0.1458, 0, 0.5348], ["In", "2a", 0, 0, 0], ["In", "4i", 0.0806, 0, 0.8036], ["In", "4i", 0.2028, 0, 0.2467], ["Bi", "2d", 0, 0.5, 0.5], ["Bi", "4i", 0.2905, 0, 0.9379], ["Bi", "4i", 0.4109, 0, 0.7309]], "relaxed_in": "r²SCAN+rVV10", "starting_structure": "a calculated one from the Alexandria database"}, "ground_state": {"method": "r²SCAN+rVV10", "program": "dft", "energy_above_hull_meV_per_atom": 97, "magnetic_order": "none"}, "notes_on_the_results": {"notes": ["By Löwdin's projections, Bi1's p orbital along the axis of Vzz holds 0.92 electrons, and the two across it 1.21 each on average; Bi2's p orbital along the axis of Vzz holds 1.17 electrons, and the two across it 0.98 each on average; Bi3's p orbital along the axis of Vzz holds 0.96 electrons, and the two across it 1.13 each on average. These counts move charge from anions to cations, so they compare only between sites with like neighbours, and to about 0.03 electron. In our tests such counts followed large changes of a gradient, but not always those of about 10%.", "At La, In1, In2 and In3, a coarser mesh of k-points may change the gradient by up to a quarter, or by 0.04 × 10²¹ V/m² where it is small.", "Where the asymmetry is near 1, Vzz's sign and axis say little."]}, "run_times": {"this_property": ["r²SCAN+rVV10 single point with electric field gradients, 2 runs (12 atoms, 800 eV cutoff): 72 s (240 k-points) and 3.7 min (648 k-points) on 16 vCPUs (Intel Xeon).", "r²SCAN+rVV10 single point (12 atoms, 240 k-points): 36 s on 16 vCPUs (Intel Xeon).", "Together these used 88 vCPU-minutes."]}}